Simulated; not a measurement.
{"formula": "Zr5AgSn3", "space_group": "P6_3/mcm", "property": "Raman spectrum", "method": {"name": "harmonic modes at Γ, from force constants by perturbation theory in r²SCAN", "program": "The DFT code, with our own scripts for the modes and their symmetries", "known_error": "In our tests on 8 metals, half of 23 measured Raman lines were met within 2.1%, but three were 13 to 15% off."}, "notes": ["The lines' areas aren't calculated.", "The k-points can move a metal's low modes far: in our tests a denser mesh raised one by half in one metal, and made a large imaginary one real in another.", "The values leave out spin–orbit coupling."], "caution": "Some of these results are doubtful; see the notes after them.", "structure": {"cell": {"a": 8.735, "c": 5.925}, "sites": [["Zr", "4d", "1/3", "2/3", 0], ["Zr", "6g", 0.2843, 0, 0.25], ["Ag", "2b", 0, 0, 0], ["Sn", "6g", 0.6235, 0, 0.25]], "relaxed_in": "r²SCAN", "starting_structure": "a calculated one from the Materials Cloud three-dimensional crystals database, as copied in the data set Massive Atomic Diversity"}, "values": {"lines_allowed_by_symmetry": 10, "strongest_line_cm-1": null, "strongest_line_percent_of_area": null, "strongest_line_efficiency_1e-9_per_cm_per_sr": null, "total_efficiency_1e-9_per_cm_per_sr": null, "lines": [{"frequency_cm-1": 63, "symmetry": "E1g", "kinetic_energy_and_motion": "Sn 54%, Zr 46%"}, {"frequency_cm-1": 86, "symmetry": "E2g", "kinetic_energy_and_motion": "Sn 53%, Zr 47%"}, {"frequency_cm-1": 91, "symmetry": "A1g", "kinetic_energy_and_motion": "Sn 55%, Zr 45%"}, {"frequency_cm-1": 117, "symmetry": "E2g", "kinetic_energy_and_motion": "Zr 53%, Sn 47%"}, {"frequency_cm-1": 153, "symmetry": "E1g", "kinetic_energy_and_motion": "Zr 92%"}, {"frequency_cm-1": 159, "symmetry": "E2g", "kinetic_energy_and_motion": "Zr 85%"}, {"frequency_cm-1": 172, "symmetry": "E2g", "kinetic_energy_and_motion": "Zr 56%, Sn 44%"}, {"frequency_cm-1": 190, "symmetry": "E1g", "kinetic_energy_and_motion": "Zr 61%, Sn 39%"}, {"frequency_cm-1": 196, "symmetry": "A1g", "kinetic_energy_and_motion": "Zr 55%, Sn 45%"}, {"frequency_cm-1": 199, "symmetry": "E2g", "kinetic_energy_and_motion": "Zr 59%, Sn 41%"}], "optical_modes_by_where_symmetry_allows_them": {"Raman": "2A1g + 3E1g + 5E2g", "infrared": "3A2u + 5E1u", "neither Raman nor infrared": "3A2g + B1g + 4B1u + 2B2g + 2B2u + 4E2u"}}, "ground_state": {"method": "r²SCAN", "program": "dft", "energy_above_hull_meV_per_atom": 13, "magnetic_order": "none"}, "notes_on_the_results": {"notes": ["In r²SCAN the crystal has no gap, so any laser would be in resonance.", "A separate calculation of its harmonic spectrum, by frozen waves, found no imaginary mode at its own wavevectors."]}, "run_times": {"this_property": ["r²SCAN DFPT Γ-point phonons with their ground state (18 atoms, 324 k-points): 43 min on 16 vCPUs (AMD EPYC)."]}}